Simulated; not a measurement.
{"formula": "Ta7Nb2Pd", "space_group": "P-1", "property": "plasma frequency and Fermi velocity", "method": {"name": "r²SCAN", "program": "The DFT code and BoltzTraP2 26.3.1", "known_error": "In our tests on 28 metals, its plasma frequencies missed the measured ones by 13% in the median and were mostly too high, most of all in the magnets Fe and FeSn, at 1.7 and 2.6 times the measured."}, "notes": ["BoltzTraP2 interpolated the bands from 14146 irreducible k-points. The sums over the Fermi surface are at 300 K, without spin–orbit coupling. The plasma frequency is Drude's, unscreened. All electrons are taken to have one mean free path λ, which isn't calculated. Correlations that make electrons heavier are left out."], "values": {"plasma_frequency_eV": 4.93, "rms_fermi_velocity_1e5_m_per_s": 4.19, "resistivity_times_mean_free_path_1e-16_ohm_m2": 9.08, "lowest_plasma_frequency_eV": 3.68, "highest_plasma_frequency_eV": 6.24, "resistivity_times_mean_free_path_along_best_axis_1e-16_ohm_m2": 5.76, "resistivity_times_mean_free_path_along_worst_axis_1e-16_ohm_m2": 16.1}, "structure": {"cell": {"a": 2.86, "b": 5.451, "c": 11.619, "alpha": 82.58, "beta": 85.37, "gamma": 80.04}, "sites": [["Ta", "1a", 0, 0, 0], ["Ta", "2i", 0.1054, 0.0995, 0.6004], ["Ta", "2i", 0.2026, 0.1965, 0.1973], ["Ta", "2i", 0.3051, 0.2948, 0.8022], ["Nb", "2i", 0.4036, 0.4007, 0.3951], ["Pd", "1e", 0.5, 0.5, 0]], "relaxed_in": "r²SCAN", "starting_structure": "a calculated one from the Alexandria database"}, "ground_state": {"method": "r²SCAN", "program": "dft", "energy_above_hull_meV_per_atom": 50, "magnetic_order": "none"}, "notes_on_the_results": {"notes": ["The plasma frequency is 6.24 eV at 5° from [110], 4.53 at 21° from the normal to the bc plane and 3.68 normal to the ab plane, with a root mean square of 4.93. On their own k-mesh, these sums have 0.94 states per eV and atom at the Fermi level.", "The resistivity times λ is 5.76 × 10⁻¹⁶ Ω m² at 4° from [110], 10.6 at 22° from the normal to the bc plane and 16.1 normal to the ab plane, with a harmonic mean of 9.08."]}, "run_times": {"this_property": ["r²SCAN single point with band energies, 23 runs (10 atoms, 288 k-points): from 24 s (bands at 320 k-points) to 50 s (bands at 1,286 k-points) on 16 vCPUs (AMD EPYC), summing to 13 min.", "BoltzTraP2, band interpolation and Boltzmann transport, 3 runs (10 atoms, 11 bands): from 4 s (226 irreducible k-points) to 14 s (1,730 irreducible k-points) on 4 vCPUs (AMD EPYC), summing to 23 s.", "BoltzTraP2, band interpolation and Boltzmann transport, 2 runs (10 atoms, 11 bands): 53 s (4,970 irreducible k-points) and 8.8 min (14,146 irreducible k-points) on 32 vCPUs.", "Together these used 8.6 vCPU-hours."]}}